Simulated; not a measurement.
{"series": "Ions by the loss of Br from SnH₃₋ₙBrₙ, in the gas", "what_changes": "the number of H ligands that Br replaces, n", "about": "These values are gathered from the members' own records, and the series may have further members that aren't given here. A pair of members is compared in the methods that have both. The methods disagree on it if two put it in opposite orders, each by more than any stated margin, and it's otherwise too close to tell if one is within that margin. Signs are counted likewise. A percentage is null where the mean size is within the margin. Agreement between methods doesn't show that they're right.", "quantities": [{"quantity": "the threshold at 0 K of dissociative attachment, with the electron on what is lost, in eV", "methods_and_checks": ["A threshold is the least energy that an electron has to bring for the parts at rest, with no barrier or resonance calculated, and a negative one means that the step gives out energy. Single points in PySCF, in a triple-zeta basis with diffuse functions (quadruple zeta for CCSD(T)), on ωB97X-D3(BJ) structures, with a shared spin–orbit shift and, unless the value is vertical, zero-point energy. A member may never have been made. Each ion has the lowest form that any start reached. Other isomers weren't searched for, and may lie lower. Thresholds of attachment aren't checked against measurements."], "members": [{"member": "e⁻ + SnH2Br → SnH2 + Br⁻", "ωB97M-V": -0.98, "PBE0-D3(BJ)": -0.83, "r²SCAN-D4": -0.77, "B2GP-PLYP-D3(BJ)": -0.93, "CCSD(T)": -1.02}, {"member": "e⁻ + SnHBr2 → SnHBr + Br⁻", "ωB97M-V": -1.36, "PBE0-D3(BJ)": -1.22, "r²SCAN-D4": -1.17, "B2GP-PLYP-D3(BJ)": -1.33, "CCSD(T)": -1.4}, {"member": "e⁻ + SnBr3 → SnBr2 + Br⁻", "ωB97M-V": -1.85, "PBE0-D3(BJ)": -1.72, "r²SCAN-D4": -1.69, "B2GP-PLYP-D3(BJ)": -1.85, "CCSD(T)": -1.9}], "agreement": {"margin": 0.05, "all methods": {"on_each_member's_sign": {"agree": 3, "disagree": 0}, "on_each_pair's_order": {"agree": 3, "disagree": 0}}, "PBE0-D3(BJ) against ωB97M-V": {"on_each_member's_sign": {"agree": 3, "disagree": 0}, "on_each_pair's_order": {"agree": 3, "disagree": 0}, "mean_difference": 0.14, "mean_absolute_difference_as_percent_of_the_mean_size": 10.0, "mean_absolute_difference_in_changes_between_members_as_percent_of_their_mean_size": 2.3}, "r²SCAN-D4 against ωB97M-V": {"on_each_member's_sign": {"agree": 3, "disagree": 0}, "on_each_pair's_order": {"agree": 3, "disagree": 0}, "mean_difference": 0.187, "mean_absolute_difference_as_percent_of_the_mean_size": 13.4, "mean_absolute_difference_in_changes_between_members_as_percent_of_their_mean_size": 5.7}, "B2GP-PLYP-D3(BJ) against ωB97M-V": {"on_each_member's_sign": {"agree": 3, "disagree": 0}, "on_each_pair's_order": {"agree": 3, "disagree": 0}, "mean_difference": 0.0267, "mean_absolute_difference_as_percent_of_the_mean_size": 1.9, "mean_absolute_difference_in_changes_between_members_as_percent_of_their_mean_size": 5.7}, "CCSD(T) against ωB97M-V": {"on_each_member's_sign": {"agree": 3, "disagree": 0}, "on_each_pair's_order": {"agree": 3, "disagree": 0}, "mean_difference": -0.0433, "mean_absolute_difference_as_percent_of_the_mean_size": 3.1, "mean_absolute_difference_in_changes_between_members_as_percent_of_their_mean_size": 1.1}}}, {"quantity": "the threshold at 0 K of dissociative ionisation, in eV", "methods_and_checks": ["A threshold is the least energy that an electron has to bring for the parts at rest, with no barrier or resonance calculated, and a negative one means that the step gives out energy. Single points in PySCF, in a triple-zeta basis with diffuse functions (quadruple zeta for CCSD(T)), on ωB97X-D3(BJ) structures, with a shared spin–orbit shift and, unless the value is vertical, zero-point energy. A member may never have been made. Each ion has the lowest form that any start reached. Other isomers weren't searched for, and may lie lower. The check that follows covers only the members that are marked as within it. On 16 measured thresholds of dissociative ionisation (of halomethanes, three hydrides and three carbonyls), ωB97M-V is off by a mean of 0.25 eV (2.1%), which passes the limit of 3% that was set beforehand, as do its trends."], "members": [{"member": "e⁻ + SnH2Br → SnH2⁺ (as loosely held pieces) + Br + 2 e⁻", "note": "SnH2⁺ has 2 stretched or broken Sn–H bonds (2.47 Å) and 1 new H–H contact at a bonding distance (0.76 Å). Without the long bonds, its pieces are Sn (Hirshfeld charge +0.86) and H2 (Hirshfeld charge +0.14). So this value isn't comparable with an intact ion's.", "ωB97M-V": 9.97, "PBE0-D3(BJ)": 10.18, "r²SCAN-D4": 10.37, "B2GP-PLYP-D3(BJ)": 9.93, "CCSD(T)": 9.99}, {"member": "e⁻ + SnHBr2 → SnHBr⁺ + Br + 2 e⁻", "ωB97M-V": 10.8, "PBE0-D3(BJ)": 10.89, "r²SCAN-D4": 10.96, "B2GP-PLYP-D3(BJ)": 10.82, "CCSD(T)": 10.85}, {"member": "e⁻ + SnBr3 → SnBr2⁺ + Br + 2 e⁻", "ωB97M-V": 10.86, "PBE0-D3(BJ)": 10.92, "r²SCAN-D4": 11.0, "B2GP-PLYP-D3(BJ)": 10.87, "CCSD(T)": 10.89}], "agreement": {"margin": 0.05, "all methods": {"on_each_member's_sign": {"agree": 3, "disagree": 0}, "on_each_pair's_order": {"agree": 2, "disagree": 0, "too_close_to_tell": 1}}, "PBE0-D3(BJ) against ωB97M-V": {"on_each_member's_sign": {"agree": 3, "disagree": 0}, "on_each_pair's_order": {"agree": 2, "disagree": 0, "too_close_to_tell": 1}, "mean_difference": 0.12, "mean_absolute_difference_as_percent_of_the_mean_size": 1.1, "mean_absolute_difference_in_changes_between_members_as_percent_of_their_mean_size": 16.9}, "r²SCAN-D4 against ωB97M-V": {"on_each_member's_sign": {"agree": 3, "disagree": 0}, "on_each_pair's_order": {"agree": 2, "disagree": 0, "too_close_to_tell": 1}, "mean_difference": 0.233, "mean_absolute_difference_as_percent_of_the_mean_size": 2.2, "mean_absolute_difference_in_changes_between_members_as_percent_of_their_mean_size": 29.2}, "B2GP-PLYP-D3(BJ) against ωB97M-V": {"on_each_member's_sign": {"agree": 3, "disagree": 0}, "on_each_pair's_order": {"agree": 2, "disagree": 0, "too_close_to_tell": 1}, "mean_difference": -0.00333, "mean_absolute_difference_as_percent_of_the_mean_size": 0.2, "mean_absolute_difference_in_changes_between_members_as_percent_of_their_mean_size": 6.7}, "CCSD(T) against ωB97M-V": {"on_each_member's_sign": {"agree": 3, "disagree": 0}, "on_each_pair's_order": {"agree": 2, "disagree": 0, "too_close_to_tell": 1}, "mean_difference": 0.0333, "mean_absolute_difference_as_percent_of_the_mean_size": 0.3, "mean_absolute_difference_in_changes_between_members_as_percent_of_their_mean_size": 3.4}}}, {"quantity": "the threshold at 0 K of dissociative attachment, with the electron on what remains, in eV", "methods_and_checks": ["A threshold is the least energy that an electron has to bring for the parts at rest, with no barrier or resonance calculated, and a negative one means that the step gives out energy. Single points in PySCF, in a triple-zeta basis with diffuse functions (quadruple zeta for CCSD(T)), on ωB97X-D3(BJ) structures, with a shared spin–orbit shift and, unless the value is vertical, zero-point energy. A member may never have been made. Each ion has the lowest form that any start reached. Other isomers weren't searched for, and may lie lower. Thresholds of attachment aren't checked against measurements."], "members": [{"member": "e⁻ + SnH2Br → SnH2⁻ + Br", "ωB97M-V": 1.11, "PBE0-D3(BJ)": 1.2, "r²SCAN-D4": 1.21, "B2GP-PLYP-D3(BJ)": 1.19, "CCSD(T)": 1.07}, {"member": "e⁻ + SnHBr2 → SnHBr⁻ + Br", "ωB97M-V": 0.39, "PBE0-D3(BJ)": 0.53, "r²SCAN-D4": 0.57, "B2GP-PLYP-D3(BJ)": 0.47, "CCSD(T)": 0.37}, {"member": "e⁻ + SnBr3 → SnBr2⁻ + Br", "ωB97M-V": -0.36, "PBE0-D3(BJ)": -0.19, "r²SCAN-D4": -0.13, "B2GP-PLYP-D3(BJ)": -0.29, "CCSD(T)": -0.36}], "agreement": {"margin": 0.05, "all methods": {"on_each_member's_sign": {"agree": 3, "disagree": 0}, "on_each_pair's_order": {"agree": 3, "disagree": 0}}, "PBE0-D3(BJ) against ωB97M-V": {"on_each_member's_sign": {"agree": 3, "disagree": 0}, "on_each_pair's_order": {"agree": 3, "disagree": 0}, "mean_difference": 0.133, "mean_absolute_difference_as_percent_of_the_mean_size": 21.5, "mean_absolute_difference_in_changes_between_members_as_percent_of_their_mean_size": 5.4}, "r²SCAN-D4 against ωB97M-V": {"on_each_member's_sign": {"agree": 3, "disagree": 0}, "on_each_pair's_order": {"agree": 3, "disagree": 0}, "mean_difference": 0.17, "mean_absolute_difference_as_percent_of_the_mean_size": 27.4, "mean_absolute_difference_in_changes_between_members_as_percent_of_their_mean_size": 8.8}, "B2GP-PLYP-D3(BJ) against ωB97M-V": {"on_each_member's_sign": {"agree": 3, "disagree": 0}, "on_each_pair's_order": {"agree": 3, "disagree": 0}, "mean_difference": 0.0767, "mean_absolute_difference_as_percent_of_the_mean_size": 12.4, "mean_absolute_difference_in_changes_between_members_as_percent_of_their_mean_size": 0.7}, "CCSD(T) against ωB97M-V": {"on_each_member's_sign": {"agree": 3, "disagree": 0}, "on_each_pair's_order": {"agree": 3, "disagree": 0}, "mean_difference": -0.02, "mean_absolute_difference_as_percent_of_the_mean_size": 3.2, "mean_absolute_difference_in_changes_between_members_as_percent_of_their_mean_size": 2.7}}}]}